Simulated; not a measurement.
{"material": "amorphous W₉₀Si₁₀", "nominal_atomic_percent": {"Si": 10.0, "W": 90.0}, "how_its_cells_were_made": "The learned potential PET-MAD-S 1.6 cooled 6 melts of about 100 atoms (starting temperature 3400 to 3800 K) at 37 to 42 K/ps, with its pressure corrected to DFT's, to 45% of their starting temperature, and then to 300 K in a few ps. VASP, in r²SCAN at one k-point, without spin, then relaxed each glass's atoms and volume at 0 K. So fast a quench leaves more disorder than a real glass has, and the composition may really crystallise or unmix.", "cell": "Number 2 of 6. One cell's values scatter about the glass's.", "atoms_in_the_cell": {"Si": 10, "W": 90}, "structure": {"method": "A learned potential's quench, relaxed in r²SCAN by VASP.", "cubic_cell_side_angstrom": 11.701, "positions_angstrom": {"Si": [[6.66, 6.8, 8.99], [7.24, 5.88, 1.07], [0.91, 2.88, 11.12], [5.31, 5.94, 4.13], [6.92, 0.15, 9.16], [3.64, 8.35, 11.07], [11.1, 2.31, 5.06], [5.48, 2.07, 2.22], [10.75, 8.46, 9.28], [2.73, 7.64, 6.88]], "W": [[11.01, 9.89, 1.93], [4.0, 3.79, 3.36], [1.66, 7.76, 9.32], [1.94, 0.46, 10.87], [3.17, 3.28, 10.03], [6.59, 10.21, 1.63], [11.48, 7.83, 11.56], [10.5, 3.53, 7.14], [4.28, 8.81, 1.79], [7.73, 5.2, 10.41], [7.59, 1.16, 3.05], [9.59, 8.03, 4.35], [3.23, 5.41, 8.18], [0.66, 10.39, 9.11], [3.94, 7.95, 4.35], [1.69, 8.62, 2.58], [6.81, 4.19, 3.06], [1.8, 9.77, 0.06], [5.91, 1.92, 4.83], [4.46, 8.0, 8.87], [10.53, 5.97, 9.03], [2.95, 10.36, 4.2], [11.27, 7.04, 2.5], [11.37, 1.14, 9.44], [6.74, 7.75, 2.91], [8.67, 7.72, 7.5], [6.49, 0.91, 0.22], [1.86, 10.07, 6.65], [5.48, 3.85, 0.33], [9.02, 11.64, 1.35], [8.98, 1.56, 8.07], [4.65, 6.1, 1.69], [4.16, 0.28, 6.39], [5.75, 4.31, 5.97], [1.33, 11.65, 2.19], [7.06, 8.81, 5.56], [8.06, 4.68, 7.78], [8.79, 1.16, 5.46], [10.11, 6.06, 6.06], [7.74, 10.27, 10.99], [3.36, 1.96, 0.87], [9.37, 10.31, 6.03], [7.64, 6.22, 5.17], [11.21, 1.43, 0.84], [10.54, 10.38, 11.11], [10.77, 0.39, 3.63], [2.07, 6.92, 0.67], [4.64, 9.45, 6.48], [6.85, 11.28, 6.56], [11.52, 4.28, 1.35], [10.12, 3.54, 10.14], [3.77, 2.84, 6.95], [1.61, 3.49, 5.62], [3.18, 5.53, 5.49], [9.85, 5.82, 0.18], [5.43, 4.24, 8.91], [4.1, 5.88, 10.72], [11.34, 8.57, 6.97], [3.53, 1.23, 3.74], [1.01, 5.34, 10.39], [8.53, 3.7, 5.22], [1.94, 5.65, 3.14], [8.46, 3.33, 0.74], [9.4, 10.49, 8.66], [6.19, 7.94, 11.4], [11.33, 4.72, 4.29], [0.81, 5.75, 7.13], [6.78, 9.33, 8.54], [4.97, 10.53, 10.87], [7.21, 2.7, 9.93], [5.49, 6.84, 6.77], [5.57, 10.56, 4.0], [1.17, 2.69, 2.9], [2.6, 4.36, 0.89], [2.09, 1.02, 8.05], [3.95, 11.3, 1.57], [9.13, 5.56, 2.82], [9.02, 0.98, 10.66], [0.07, 9.88, 4.49], [1.02, 3.5, 8.49], [9.71, 2.77, 2.97], [6.44, 2.09, 7.45], [1.02, 7.35, 4.93], [1.51, 0.76, 5.18], [11.33, 0.1, 6.86], [8.9, 8.38, 1.39], [8.66, 7.9, 10.42], [4.59, 1.27, 9.48], [3.36, 10.4, 8.86], [8.33, 10.33, 3.66]]}}, "density": {"method": "The volume that VASP's r²SCAN gave after the learned potential's quench.", "known_error": "Against 31 measured amorphous metals it was 3% high on average, and its root-mean-square error in a change was 9%.", "g_per_cm3": 17.4}, "resistivity": {"method": "Calculated by the Kubo–Greenwood formula, in r²SCAN without spin, by our plane-wave PAW DFT code, at 500 eV on a shifted 3×3×3 mesh. The formula's delta function is broadened to a half-width of 0.1 eV at 1/e of its height. The conductivity is averaged over the axes. The structure is VASP's relaxed one, with no thermal motion, so the temperature enters only by the Fermi function. Spin–orbit coupling, localisation beyond the cell, and a real sample's impurities, voids and surfaces are left out.", "known_error": "It narrowly missed our bar on 93 measured amorphous metals with under 40% of Mn, Fe and Co. It was about 10% low on average, and the root-mean-square error of the logarithm was 26% (32% among films), against 53% for one constant. By a split made afterwards, the 71 that are based on transition metals give 21% against 28%, with 83% of clearly different pairs in the right order, where our bar is 85%. All ten that measure over 300 µΩ cm came out at 0.4 to 0.7 of that. Only one of the 93 held nitrogen, and none was a boride or phosphide of an early transition metal.", "cautions": ["Some of these results are doubtful; see the notes after them."], "at_300_k_microohm_cm": 159.0, "at_other_broadenings_microohm_cm": {"0.05 eV": 176.0, "0.2 eV": 150.0, "0.4 eV": 145.0}, "notes_on_the_results": {"cautions": ["In this cell, the program found no broadening at which the conductivity is level at 300 K.", "Among the checked alloys that were calculated at 100 to 200 µΩ cm, one constant did as well as this method (22%), so a small difference from another such alloy may not be real."]}}, "density_of_states": {"method": "Our sums over the same levels, in r²SCAN without spin, by our plane-wave PAW DFT code, each broadened by exp(−x²/s²) with s = 0.15 eV, and counting both spins.", "known_error": "It wasn't checked against measurements. A measured Sommerfeld coefficient is larger than the bare one, by the electrons' coupling to vibrations and spins.", "at_the_fermi_level_per_ev_and_atom": 0.61}, "run_times": ["r²SCAN ground state and Kubo–Greenwood sums in our DFT code (100 atoms): 317 s on 16 vCPUs (AMD EPYC)."]}